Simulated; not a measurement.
{"formula": "Cs2AgInCl6", "space_group": "Fm-3m", "property": "relaxed structure and ground state", "method": {"name": "rVV10", "program": "VASP 6.6.1", "in_general": "The crystal is relaxed with density functional theory in VASP, a plane-wave PAW code, using rVV10, a nonlocal van der Waals functional, with spin. DFT starts from a learned potential's guess (PET-MAD or PET-OMat) where that lies near the starting structure, and from the starting structure too where the guess goes far. A few collinear magnetic orders are tried wherever a moment survives, and the relaxation keeps the starting symmetry unless such an order lowers it. All this is at 0 K, for perfectly ordered crystals, without zero-point energy, spin–orbit coupling or a Hubbard U. VASP gives the energies, forces and stresses, and our own optimiser moves the atoms and the cell, with the stress corrected for the finite cutoff."}, "values": {"volume_Å3_per_atom": 29.27, "density_g_per_cm3": 3.98, "formation_energy_eV_per_atom": -1.598, "band_gap_eV": 0.8, "least_direct_gap_eV": 0.8, "magnetic_order": "none"}, "structure": {"cell": {"a": 10.54}, "sites": [["Cs", "8c", 0.25, 0.25, 0.25], ["Ag", "4a", 0, 0, 0], ["In", "4b", 0.5, 0.5, 0.5], ["Cl", "24e", 0.2567, 0, 0]], "relaxed_in": "rVV10", "starting_structure": "a measured one from the Crystallography Open Database", "before_relaxation": {"space_group": "Fm-3m", "cell": {"a": 10.469}, "sites": [["Cs", "8c", 0.25, 0.25, 0.25], ["Ag", "4a", 0, 0, 0], ["In", "4b", 0.5, 0.5, 0.5], ["Cl", "24e", 0.2602, 0, 0]]}}, "measured": ["Measured at 213 K: a = 10.469 Å (Tran et al., Materials Horizons, 2017; COD 1546186). The relaxed volume is 2.0% larger. In the measured cell, the relaxed fractional coordinates put every atom within 0.04 Å of its measured place."], "notes_on_the_results": {"notes": ["Relaxed Cs₂AgInCl₆: space group Fm-3m, 10 atoms in the primitive cell, 29.27 Å³ per atom, 3.98 g/cm³", "Neighbours: Cs has 12 Cl at 3.73 Å [CsCl₁₂ cuboctahedron]. Ag has 6 Cl at 2.71 Å [AgCl₆ octahedron]. In has 6 Cl at 2.56 Å [InCl₆ octahedron]. Cl has 1 In at 2.56 Å, 1 Ag at 2.71 Å (In–Cl–Ag 180°) and 4 Cs at 3.73 Å.", "Formation energy: −1.598 eV per atom, from bcc Cs (space group Im-3m), fcc Ag (space group Fm-3m), fcc In (space group Fm-3m, not its usual form) and Cl₂ molecules.", "Magnetism: no moments survive from a start with parallel spins.", "Band gap (rVV10): 0.80 eV, direct, at Γ."]}, "run_times": {"this_calculation": ["VASP, rVV10 single point, 2 runs (10 atoms): 35 s (16 k-points, spin-polarised, light settings) and 52 s (4×4×4 k-mesh) on 16 vCPUs (AMD EPYC).", "The learned potential PET-OMat, finite-difference Hessian to precondition DFT's relaxation (10 atoms): 10 s on 4 vCPUs (Intel Xeon).", "VASP, rVV10 relaxation (10 atoms, 3×3×3 k-mesh, 4 steps): 2.4 min on 16 vCPUs (AMD EPYC).", "VASP, rVV10 single point with band energies (10 atoms, 4×4×4 k-mesh, bands at 34 k-points): 1.9 min on 16 vCPUs (AMD EPYC).", "Together these used 93 vCPU-minutes."]}}